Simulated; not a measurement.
{"material": "amorphous SiO₂/largely crystalline HfO₂ with an oxide layer of 50% Ge and 50% La, at 3.6×10¹⁴ cations/cm²", "family": "thinner and thicker dipole layers between amorphous silica and largely crystalline hafnia", "design": {"dopant": "La", "codopant": "Ge", "share": 50, "cations": 4}, "added_cations_1e14_per_cm2": {"Ge": 1.81, "La": 1.81}, "method": "Learned potentials made this structure. NEP89 quenched the two films, and PET-MAD relaxed them, and then, with every mass set to 25 u, melted the middle of the stack at 5000 K, held it at 3200 K for 4.5 ps, cooled it to 1400 K in 9 ps and then to 100 K, and relaxed it. r²SCAN at 500 eV (PAW, Γ point, dipole correction) then relaxed it for up to 12 steps, towards 0.12 eV/Å. Atoms tagged 0 stayed where the potentials put them, and those tagged 2 moved as one body. The undoped stacks' and crystalline oxides' values were calculated beforehand in the DFT code, with the same PAW files. A threshold shift is the vacuum step of a blank, which is the same stack with a layer of HfO₂, less this stack's. The blank's layer has as many cations as this one. What HSE06 adds to the blank is taken from a blank with eight. No cell was tested for whether bonds still join the silica to the hafnia.", "check_against_measurements": "At this dose the method failed its check. With La, Al and Y, mean shifts from the blank were 0.165 V off, where predicting no shift gives 0.166, though the three came out in the measured order. From the stack with no layer, which wasn't the check's zero, they were 0.05 V off. The measured values were interpolated or scaled from other doses, and the other elements and quantities are unchecked at this one. No measured shift was compared for Ge. Measured with La alone, in other stacks: −55 mV for each 10¹⁴/cm² (Suarez-Segovia et al., IEEE Electron Device Letters), and −0.35 V from a cap of unknown dose (Sato et al., VLSI Symposium 2008).", "limits": "There is no silicon channel, gate metal or fixed charge, and the layer was put at the interface by hand. The potentials have no explicit long-range electrostatics. PET-MAD's energies favour large dipoles more than r²SCAN's do, so it probably exaggerates differences between layers. The slab's free faces can set its gap. The melt's height is fixed by an assumed volume for each oxide, which the added thickness mostly repeats.", "note": "This is one small glass. Its step scatters from glass to glass by 0.6 to 1.2 V, depending on the layer, so only the mean of many is a prediction. A state's shares are as the DFT code divides it among the atoms, and another division would give other shares.", "zero_of_the_shifts": "The blank only adds HfO₂ to HfO₂, which should shift nothing, yet its vacuum step lies 0.21 ± 0.05 V from that of the stack with no layer, for an unknown cause. So the zero of these shifts is unsure by about that much, and those from the blank were mostly more negative than the measured ones.", "threshold_shift_of_all_cells_V": {"mean": -0.225, "standard_error": 0.069, "cells": 127, "mean_from_the_stack_with_no_layer": -0.007}, "r2SCAN": {"vacuum_step_hafnia_less_silica_eV": -2.486, "slab_gap_eV": 3.904, "highest_filled_state_shares": {"O": 0.96, "Si": 0.03, "Hf": 0.0, "La": 0.01, "Ge": 0.0}, "lowest_empty_state_shares": {"O": 0.4, "Si": 0.0, "Hf": 0.6, "La": 0.0, "Ge": 0.0}, "threshold_shift_V": 0.954, "largest_force_left_eV_per_angstrom": 0.118, "dopants": {"Ge": {"effective_coordination_number": 4.25, "oxygen_bond_angstrom": 1.792, "share_of_its_oxygens_on_Si": 0.43, "share_of_its_oxygens_on_Hf": 0.29}, "La": {"effective_coordination_number": 3.65, "oxygen_bond_angstrom": 2.311, "share_of_its_oxygens_on_Si": 0.44, "share_of_its_oxygens_on_Hf": 0.44}}, "Si_O_Si_bridges": 43, "oxygens_on_one_Si": 10, "O_O_bonds": 0}, "structure_from_the_learned_potentials": {"cell_angstrom": [10.5, 10.5, 28.0], "elements": "O O O O O O Si O Si Si Si O O O O O Si Si Si O O O O O O Si Si Si O O O Si O O O O Si O O O O Si O O O O Si Si O O Si Si O O Si O O O O O Si Si Si Si O O O Si O O O Si O O Hf O O Hf Hf Hf O O O Hf O O O O Hf O O O Hf O O Hf O O O O Hf O Hf O O Hf O O O O O O Hf Hf Hf O Hf Hf O O O Hf Hf O Hf O O O Hf O Hf O O O O O O O O Hf Hf O O Hf O O O La O O Ge O O La Ge", "tags": "01000110010010111010110110011101111010000110111101110000110000011010101022221112112112212212212122211122122221112211111112221112121121212122221111111111111", "positions_angstrom": [[2.609, 7.785, 8.221], [7.563, 4.856, 10.464], [5.663, 5.964, 8.438], [4.306, 8.141, 6.273], [8.296, 1.01, 6.109], [6.229, 3.747, 12.35], [7.773, 0.579, 11.074], [8.242, 5.737, 7.433], [5.286, 4.387, 8.372], [1.667, 5.895, 11.095], [10.488, 8.053, 6.387], [6.395, 3.799, 7.362], [4.251, 0.068, 13.288], [2.153, 3.563, 5.653], [5.41, 3.72, 9.827], [0.991, 9.742, 9.533], [3.357, 1.776, 10.6], [8.825, 5.439, 5.946], [1.232, 8.184, 9.079], [3.838, 4.085, 7.71], [4.791, 1.301, 10.019], [1.404, 5.905, 12.753], [0.274, 1.742, 5.943], [6.77, 10.153, 10.185], [9.702, 8.729, 13.639], [6.728, 1.001, 6.44], [0.624, 3.317, 6.187], [0.592, 9.366, 14.106], [7.841, 7.137, 9.659], [9.286, 0.13, 10.718], [6.477, 1.127, 8.068], [5.68, 0.286, 9.178], [3.308, 2.705, 11.915], [5.667, 6.987, 10.886], [3.573, 8.399, 11.963], [6.797, 8.0, 7.457], [1.136, 3.269, 9.287], [1.538, 8.068, 5.869], [9.853, 0.628, 8.137], [2.889, 5.972, 6.198], [6.051, 10.086, 6.016], [1.443, 6.466, 14.336], [0.264, 2.057, 9.957], [4.785, 4.361, 5.293], [2.804, 0.304, 11.028], [2.591, 2.53, 9.364], [3.088, 9.928, 12.357], [10.416, 0.486, 9.624], [9.567, 6.902, 5.649], [1.11, 4.576, 10.301], [4.3, 6.969, 11.731], [7.193, 6.391, 10.941], [9.976, 4.324, 5.617], [4.895, 9.647, 8.337], [7.15, 6.618, 8.25], [6.222, 2.207, 5.456], [1.499, 8.06, 14.586], [1.074, 7.238, 10.397], [7.487, 4.775, 5.184], [0.604, 3.731, 7.741], [3.409, 4.463, 6.176], [5.507, 8.925, 7.019], [6.265, 3.812, 5.742], [6.694, 3.534, 10.815], [3.277, 5.978, 10.946], [0.049, 7.833, 8.039], [7.518, 2.161, 10.679], [2.859, 7.511, 6.637], [7.461, 6.329, 12.563], [9.984, 9.557, 6.038], [4.701, 6.247, 13.141], [9.77, 0.587, 6.53], [8.803, 3.571, 20.802], [1.81, 8.822, 20.809], [7.053, 10.235, 21.288], [3.553, 1.176, 22.816], [8.597, 9.8, 17.056], [3.345, 0.769, 17.304], [1.94, 3.359, 18.725], [5.305, 2.323, 22.39], [1.621, 10.043, 13.052], [2.737, 5.889, 15.164], [3.558, 8.867, 22.768], [10.498, 0.277, 17.16], [6.896, 2.177, 19.036], [1.806, 6.1, 21.0], [7.056, 6.426, 22.812], [9.412, 7.249, 17.341], [7.055, 4.985, 21.286], [1.806, 3.572, 20.805], [4.979, 3.975, 14.462], [5.308, 3.569, 20.803], [3.554, 10.235, 21.291], [6.807, 7.63, 18.275], [8.805, 8.82, 20.806], [6.141, 10.397, 14.004], [0.056, 6.426, 22.814], [5.304, 0.848, 21.002], [7.055, 1.177, 22.812], [7.043, 5.298, 14.881], [10.446, 5.567, 17.101], [1.79, 4.382, 17.034], [8.804, 2.323, 22.387], [3.556, 3.618, 22.762], [1.476, 6.796, 17.978], [1.807, 7.571, 22.392], [1.805, 0.85, 21.001], [0.054, 1.178, 22.814], [3.557, 6.424, 22.812], [3.503, 4.824, 19.111], [3.801, 2.342, 18.514], [3.832, 7.684, 17.992], [0.055, 10.237, 21.29], [3.555, 4.985, 21.286], [8.54, 8.516, 18.614], [9.122, 1.735, 17.675], [5.43, 3.625, 18.716], [3.199, 5.931, 17.165], [7.055, 4.775, 19.21], [0.063, 9.591, 18.962], [6.464, 2.987, 16.919], [5.306, 7.572, 22.388], [1.805, 2.323, 22.39], [0.054, 8.868, 22.765], [5.351, 8.88, 18.67], [3.493, 9.961, 19.218], [1.376, 1.634, 17.914], [8.805, 0.847, 21.0], [1.969, 8.608, 18.685], [5.303, 8.82, 20.803], [7.181, 0.886, 17.371], [0.106, 5.883, 15.085], [5.306, 6.097, 20.997], [8.845, 4.482, 17.029], [7.053, 8.868, 22.762], [1.937, 9.764, 17.098], [7.055, 3.619, 22.764], [7.097, 10.031, 19.166], [0.052, 3.619, 22.761], [0.055, 4.987, 21.287], [8.806, 7.572, 22.391], [8.806, 6.099, 21.0], [5.05, 5.043, 17.083], [8.57, 3.453, 18.674], [5.247, 10.405, 17.318], [0.271, 0.004, 15.236], [0.042, 4.399, 19.069], [8.347, 7.519, 14.91], [3.365, 1.695, 15.63], [6.905, 0.952, 15.423], [6.003, 4.233, 15.832], [7.424, 0.33, 12.605], [6.481, 8.615, 14.591], [2.9, 3.105, 14.023], [6.108, 5.206, 13.32]]}, "structure_after_r2SCAN": {"cell_angstrom": [10.5, 10.5, 28.0], "elements": "O O O O O O Si O Si Si Si O O O O O Si Si Si O O O O O O Si Si Si O O O Si O O O O Si O O O O Si O O O O Si Si O O Si Si O O Si O O O O O Si Si Si Si O O O Si O O O Si O O Hf O O Hf Hf Hf O O O Hf O O O O Hf O O O Hf O O Hf O O O O Hf O Hf O O Hf O O O O O O Hf Hf Hf O Hf Hf O O O Hf Hf O Hf O O O Hf O Hf O O O O O O O O Hf Hf O O Hf O O O La O O Ge O O La Ge", "tags": "01000110010010111010110110011101111010000110111101110000110000011010101022221112112112212212212122211122122221112211111112221112121121212122221111111111111", "positions_angstrom": [[2.609, 7.785, 8.221], [7.574, 4.789, 10.411], [5.663, 5.964, 8.438], [4.306, 8.141, 6.273], [8.296, 1.01, 6.109], [6.296, 3.582, 12.298], [7.817, 0.558, 11.024], [8.242, 5.737, 7.433], [5.286, 4.387, 8.372], [1.654, 5.797, 11.038], [10.488, 8.053, 6.387], [6.395, 3.799, 7.362], [4.137, 0.07, 13.239], [2.153, 3.563, 5.653], [5.412, 3.666, 9.803], [1.007, 9.705, 9.514], [3.319, 1.673, 10.56], [8.825, 5.439, 5.946], [1.236, 8.148, 9.076], [3.838, 4.085, 7.71], [4.787, 1.209, 10.072], [1.29, 5.657, 12.655], [0.274, 1.742, 5.943], [6.798, 10.114, 10.172], [9.745, 8.226, 13.246], [6.728, 1.001, 6.44], [0.624, 3.317, 6.187], [0.501, 8.92, 13.947], [7.812, 7.098, 9.692], [9.32, 0.07, 10.711], [6.477, 1.127, 8.068], [5.702, 0.261, 9.176], [3.254, 2.647, 11.833], [5.661, 6.898, 10.949], [3.605, 8.296, 12.027], [6.797, 8.0, 7.457], [1.153, 3.193, 9.241], [1.538, 8.068, 5.869], [9.853, 0.628, 8.137], [2.889, 5.972, 6.198], [6.051, 10.086, 6.016], [1.278, 6.078, 14.245], [0.29, 2.005, 9.968], [4.785, 4.361, 5.293], [2.73, 0.221, 11.046], [2.591, 2.4, 9.282], [3.023, 9.803, 12.342], [10.435, 0.442, 9.609], [9.567, 6.902, 5.649], [1.139, 4.505, 10.213], [4.292, 6.84, 11.785], [7.18, 6.291, 10.949], [9.976, 4.324, 5.617], [4.895, 9.647, 8.337], [7.15, 6.618, 8.25], [6.222, 2.207, 5.456], [1.419, 7.664, 14.526], [1.097, 7.178, 10.381], [7.487, 4.775, 5.184], [0.604, 3.731, 7.741], [3.409, 4.463, 6.176], [5.507, 8.925, 7.019], [6.265, 3.812, 5.742], [6.726, 3.455, 10.744], [3.265, 5.902, 10.958], [0.049, 7.833, 8.039], [7.579, 2.112, 10.548], [2.859, 7.511, 6.637], [7.428, 6.117, 12.579], [9.984, 9.557, 6.038], [4.657, 6.027, 13.162], [9.77, 0.587, 6.53], [8.388, 2.92, 20.686], [1.396, 8.171, 20.693], [6.639, 9.585, 21.172], [3.139, 0.525, 22.7], [8.196, 9.215, 16.94], [2.967, 0.2, 17.175], [1.521, 2.781, 18.587], [4.89, 1.672, 22.274], [1.579, 9.776, 13.088], [2.509, 5.361, 15.073], [3.144, 8.216, 22.652], [10.116, -0.302, 17.068], [6.456, 1.554, 18.94], [1.392, 5.449, 20.884], [6.642, 5.776, 22.696], [9.083, 6.71, 17.243], [6.64, 4.334, 21.17], [1.391, 2.921, 20.689], [5.051, 3.624, 14.419], [4.894, 2.918, 20.688], [3.14, 9.584, 21.175], [6.412, 7.034, 18.172], [8.39, 8.169, 20.69], [6.058, 10.261, 13.766], [-0.358, 5.775, 22.698], [4.889, 0.197, 20.886], [6.641, 0.526, 22.696], [6.895, 5.173, 14.946], [10.117, 5.045, 16.919], [1.424, 3.819, 16.897], [8.39, 1.672, 22.271], [3.142, 2.967, 22.646], [1.123, 6.199, 17.884], [1.393, 6.92, 22.276], [1.391, 0.199, 20.885], [-0.36, 0.527, 22.698], [3.143, 5.774, 22.696], [3.102, 4.219, 18.993], [3.399, 1.751, 18.407], [3.447, 7.107, 17.885], [-0.359, 9.586, 21.174], [3.141, 4.334, 21.17], [8.139, 7.912, 18.499], [8.74, 1.147, 17.612], [5.031, 3.013, 18.595], [2.872, 5.339, 17.101], [6.649, 4.182, 19.121], [-0.336, 9.018, 18.868], [6.344, 2.612, 16.921], [4.892, 6.921, 22.272], [1.391, 1.672, 22.274], [-0.36, 8.217, 22.649], [4.957, 8.296, 18.552], [3.097, 9.355, 19.112], [0.982, 1.06, 17.782], [8.391, 0.196, 20.884], [1.573, 8.023, 18.565], [4.889, 8.169, 20.687], [6.806, 0.31, 17.306], [-0.1, 5.542, 14.966], [4.892, 5.446, 20.881], [8.524, 3.953, 16.856], [6.638, 8.218, 22.646], [1.541, 9.191, 16.998], [6.641, 2.969, 22.648], [6.702, 9.418, 19.067], [-0.362, 2.968, 22.645], [-0.359, 4.336, 21.171], [8.392, 6.921, 22.275], [8.392, 5.448, 20.884], [4.735, 4.493, 17.008], [8.152, 2.908, 18.488], [4.871, 9.824, 17.208], [-0.126, -0.632, 15.143], [-0.363, 3.808, 18.945], [8.262, 7.376, 14.696], [3.002, 1.22, 15.586], [6.576, 0.599, 15.396], [5.989, 3.947, 15.854], [7.46, 0.409, 12.571], [6.419, 8.44, 14.141], [2.929, 2.777, 13.98], [6.063, 4.98, 13.324]]}, "run_times": ["melt and quench of 2 cells with the learned potential PET-MAD, 64 runs (155 atoms): 2,180 to 5,433 s each on 4 vCPUs (AMD EPYC, Intel Xeon).", "r²SCAN relaxation, 128 runs (155 atoms): 104 to 811 s each on 16 vCPUs (AMD EPYC, Intel Xeon).", "HSE06 single point, 4 runs (155 atoms): 494 to 588 s each on 16 vCPUs (AMD EPYC)."]}